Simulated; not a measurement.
{"formula": "CaMgPt2Si2", "space_group": "P-3m1", "property": "relaxed structure and formation energy", "method": {"name": "r²SCAN", "program": "our DFT code", "known_error": "On alloys and other crystals with few anions or none in our tests, it missed measured formation enthalpies by 0.05 eV per atom and volumes by 1.5% on average. Its competing phases and elements may have used one too. Put on one zero, their energies agreed within 0.13 meV per atom in nine of ten, but about one magnetic run in fifty ended in another state."}, "notes": ["A learned potential took the relaxation's first steps, and DFT finished it. No distortion of lower symmetry was looked for, except any that an order of spins or orbitals brings, so the crystal may be unstable against one.", "The values with spin–orbit coupling rest on a further run, with no atom moved. All the others leave it out. In our tests on six compounds, our DFT code and VASP differed by 0.01 eV per atom on average in the coupling's effect on the formation energy.", "The hull is built from a list of measured and predicted phases of these elements, in the same method. Most of those were relaxed by a learned potential and then loosely by DFT, which in a few left the potential's cell as it was.", "In our tests the cohesive energies of 22 transition metals missed by 0.4 eV per atom on average, and a compound carries its elements' errors in proportion.", "The states at the Fermi level are averaged over about 0.1 eV.", "The formation energy is relative to fcc Ca, hcp Mg, fcc Pt and diamond Si.", "Our list of phases has no other structure of this formula, so none was compared."], "values": {"formation_energy_eV_per_atom": -0.907, "energy_above_hull_meV_per_atom": 26, "cohesive_energy_eV_per_atom": 4.99, "band_gap_eV": 0.0, "states_at_fermi_level_per_eV_per_atom": 0.35, "unenhanced_sommerfeld_coefficient_mJ_per_K2_per_mol_of_atoms": 0.83, "density_g_per_cm3": 7.83, "volume_Å3_per_atom": 18.06, "magnetic_order": "none", "formation_energy_with_spin_orbit_eV_per_atom": -0.891, "band_gap_with_spin_orbit_eV": 0.0, "states_at_fermi_level_with_spin_orbit_per_eV_per_atom": 0.37, "dimensions_of_bonding": 3, "is_polar": false, "nearest_neighbours_Å": {"Pt–Si": 2.43, "Mg–Pt": 2.79, "Ca–Si": 3.22}, "neighbours": {"Ca": "6 Si at 3.22 Å, 6 Pt at 3.26 Å and 2 Mg at 3.54 Å", "Mg": "6 Pt at 2.79 Å, 6 Si at 2.81 Å and 2 Ca at 3.54 Å", "Pt": "4 Si (3 at 2.43 and 1 at 2.79 Å), 3 Mg at 2.79 Å and 3 Ca at 3.26 Å", "Si": "4 Pt (3 at 2.43 and 1 at 2.79 Å), 3 Mg at 2.81 Å and 3 Ca at 3.22 Å"}, "shortest_distances_of_other_pairs_Å": {"Pt–Pt": 3.66, "Si–Si": 3.74}, "lowest_mixture_of_other_formulas": [{"formula": "Mg4Pt4Si3", "space_group": "C2/c", "share_of_atoms": 0.458, "formation_energy_eV_per_atom": -0.844, "structure_is_by_analogy": true}, {"formula": "CaPtSi", "space_group": "P2_13", "share_of_atoms": 0.375, "formation_energy_eV_per_atom": -1.071, "structure_is_from": "the Materials Project"}, {"formula": "Ca2Pt3Si5", "space_group": "Ibam", "share_of_atoms": 0.104, "formation_energy_eV_per_atom": -0.881, "structure_is_from": "the Materials Project"}, {"formula": "Ca2PtSi3", "space_group": "P6/mmm", "share_of_atoms": 0.062, "formation_energy_eV_per_atom": -0.848, "structure_is_by_analogy": true}], "energy_above_that_mixture_meV_per_atom": 26}, "structure": {"cell": {"a": 4.205, "c": 7.078}, "sites": [["Ca", "1a", 0, 0, 0], ["Mg", "1b", 0, 0, 0.5], ["Pt", "2d", "1/3", "2/3", 0.3065], ["Si", "2d", "1/3", "2/3", 0.7008]], "relaxed_in": "r²SCAN", "before_relaxation": {"source": "a calculated one from the Alexandria database", "space_group": "P-3m1", "cell": {"a": 4.254, "c": 6.993}, "sites": [["Ca", "1a", 0, 0, 0], ["Mg", "1b", 0, 0, 0.5], ["Pt", "2d", "1/3", "2/3", 0.3065], ["Si", "2d", "1/3", "2/3", 0.7012]]}}, "notes_on_the_results": {"notes": ["No lower state came from starting with parallel spins."]}, "run_times": {"relaxation_and_ground_state": ["The learned potential PET-MAD, first guess at the structure, which DFT may not use (6 atoms): 12 s on 4 vCPUs (Intel Xeon).", "Our DFT code, r²SCAN single point, 5 runs (6 atoms): from 8 s (375 k-points, light settings) to 13 s (972 k-points) on 4 vCPUs (AMD EPYC), summing to 50 s.", "Our DFT code, r²SCAN relaxation (6 atoms, 450 k-points, 6 steps): 16 s on 4 vCPUs (AMD EPYC).", "Our DFT code, r²SCAN relaxation (6 atoms, 972 k-points, 5 steps): 9 s on 16 vCPUs (AMD EPYC).", "Our DFT code, r²SCAN single point with band energies (6 atoms, 450 k-points, bands at 231 k-points): 22 s on 4 vCPUs (AMD EPYC).", "Our DFT code, r²SCAN single point with density of states (6 atoms, 196 k-points, 1,568-point k-mesh for the density of states): 12 s on 4 vCPUs (AMD EPYC).", "Our DFT code, r²SCAN+SOC single point with density of states (6 atoms, 196 k-points, 1,568-point k-mesh for the density of states): 15 s on 16 vCPUs (AMD EPYC).", "Together these used 14 vCPU-minutes."]}}